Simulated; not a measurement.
{"formula": "Ca5Sb3F", "space_group": "I4/mcm", "property": "electric field gradients and quadrupole couplings", "method": {"name": "r²SCAN+rVV10", "program": "dft", "known_error": "In our tests on 74 crystals, 83 quadrupole couplings of various elements lay typically 10% from the measured ones, and within 25% four times in five, though small ones can be far off."}, "notes": ["The gradients are for atoms at rest. Vzz is the tensor's principal value of largest size. A coupling is the size of eQVzz/h, for the isotope's tabulated quadrupole moment Q (Stone, IAEA, INDC(NDS)-0833, 2021). A site's number counts its element's sites in the structure's order.", "Spin–orbit coupling is left out, which can move the gradients at and beside Sb. In our tests it moved some heavy elements' by next to nothing, and Bi's in Bi₂Se₃ by over half.", "The remaining notes are on the crystal's structure and ground state.", "Without spin–orbit coupling, a narrow gap in r²SCAN+rVV10 of a compound of Sb, Te, Hg or Tl can be too wide as well as too narrow.", "With spin–orbit coupling a gap in r²SCAN+rVV10 is usually too narrow, so it needn't be nearer the real one than the gap without."], "values": {"sites": {"Ca1": {"Vzz_1e21_V_per_m2": 2.38, "asymmetry": 0.0, "isotope": "43Ca", "quadrupole_coupling_size_MHz": 2.35, "highest_NQR_line_MHz": 0.503}, "Ca2": {"Vzz_1e21_V_per_m2": -2.66, "asymmetry": 0.13, "isotope": "43Ca", "quadrupole_coupling_size_MHz": 2.62, "highest_NQR_line_MHz": 0.561}, "Sb1": {"Vzz_1e21_V_per_m2": -7.52, "asymmetry": 0.0, "Vzz_axis": "along c (towards a neighbouring Ca)", "isotope": "121Sb", "quadrupole_coupling_size_MHz": 98.7, "highest_NQR_line_MHz": 29.6}, "Sb2": {"Vzz_1e21_V_per_m2": -4.76, "asymmetry": 0.44, "Vzz_axis": "at right angles to c", "isotope": "121Sb", "quadrupole_coupling_size_MHz": 62.5, "highest_NQR_line_MHz": 18.1}, "F": {"Vzz_1e21_V_per_m2": 0.39, "asymmetry": 0.0}}}, "structure": {"cell": {"a": 8.442, "c": 13.827}, "sites": [["Ca", "4c", 0, 0, 0], ["Ca", "16l", 0.148, 0.648, 0.1411], ["Sb", "4a", 0, 0, 0.25], ["Sb", "8h", 0.3438, 0.8438, 0], ["F", "4b", 0, 0.5, 0.25]], "relaxed_in": "r²SCAN+rVV10", "starting_structure": "a guess, made by putting other elements into another crystal's structure, and relaxing or resizing it with learned potentials"}, "ground_state": {"method": "r²SCAN+rVV10", "program": "dft", "energy_above_hull_meV_per_atom": 0, "magnetic_order": "none"}, "notes_on_the_results": {"notes": ["By Löwdin's projections, Sb1's p orbital along the axis of Vzz holds 1.46 electrons, and the two across it 1.42 each on average; Sb2's p orbital along the axis of Vzz holds 1.40 electrons, and the two across it 1.42 each on average. These counts move charge from anions to cations, so they compare only between sites with like neighbours, and to about 0.03 electron. In our tests an imbalance of under 0.2 electron followed the gradient poorly."]}, "run_times": {"this_property": ["r²SCAN+rVV10 single point with electric field gradients (18 atoms, 75 k-points): 28 s on 4 vCPUs (AMD EPYC).", "r²SCAN+rVV10 single point (18 atoms, 75 k-points): 50 s on 4 vCPUs (AMD EPYC).", "Together these used 5.2 vCPU-minutes."]}}